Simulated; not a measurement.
{"formula": "K2La(NO3)5·2H2O", "space_group": "Fdd2", "property": "effective masses", "method": {"name": "r²SCAN without spin–orbit coupling or phonons, as the bare bands' conductivity masses, averaged over each edge's carriers at 300 K", "program": "The DFT code and BoltzTraP2 26.3.1"}, "notes": ["A carrier's mass is the harmonic mean over directions.", "The distance to the next band is the least at one k-point, among the states within 0.1 eV of the edge.", "A density-of-states mass gives the effective density of states at 300 K, and can lie under the conductivity mass where a band isn't parabolic.", "Values are capped at 50 mₑ. A heavier mass is only rough, and the interpolation's noise can make it far too light.", "Coordinates of k are in the reciprocal axes of the conventional cell.", "The remaining notes are on the crystal's structure and ground state.", "The gap in r²SCAN is typically 20 to 30% too narrow, by our tests."], "caution": "Some of these results are doubtful; see the notes after them.", "structure": {"cell": {"a": 11.292, "b": 21.328, "c": 12.326}, "sites": [["K", "16b", 0.057, 0.1022, 0], ["La", "8a", 0, 0, 0.5161], ["N", "8a", 0, 0, 0.7704], ["N", "16b", 0.0131, 0.2403, 0.3268], ["N", "16b", 0.0582, 0.0748, 0.3065], ["H", "16b", 0.0335, 0.3527, 0.9742], ["H", "16b", 0.067, 0.1418, 0.556], ["O", "8a", 0, 0, 0.8704], ["O", "16b", 0.0101, 0.3761, 0.0386], ["O", "16b", 0.0264, 0.2111, 0.7801], ["O", "16b", 0.0417, 0.4546, 0.2173], ["O", "16b", 0.0468, 0.4386, 0.8353], ["O", "16b", 0.0634, 0.2996, 0.858], ["O", "16b", 0.078, 0.1026, 0.221], ["O", "16b", 0.1093, 0.3089, 0.6191], ["O", "16b", 0.119, 0.2321, 0.3412]], "relaxed_in": "r²SCAN", "starting_structure": "a calculated one from the Materials Project"}, "values": {"electron_mass_mₑ": 19, "electron_masses_by_direction_mₑ": {"along a": 8.9, "along c": 29, "along b": "over 50"}, "electron_density_of_states_mass_mₑ": 16, "effective_density_of_conduction_states_at_300_K_per_cm3": 1.6e+21, "conduction_bottom_at": "near k = (0.29, 0, 0)", "distance_to_the_next_conduction_band_eV": 0.0, "hole_mass_mₑ": 45, "hole_masses_by_direction_mₑ": {"along b": 42, "along c": 44, "along a": 49}, "hole_density_of_states_mass_mₑ": 16, "effective_density_of_valence_states_at_300_K_per_cm3": 1.6e+21, "valence_top_at": "Γ", "distance_to_the_next_valence_band_eV": 0.0}, "ground_state": {"method": "r²SCAN", "program": "dft", "energy_above_hull_meV_per_atom": 0, "magnetic_order": "none"}, "notes_on_the_results": {"notes": ["Electrons, whose edge lies at a point near k = (0.29, 0, 0): 8.92 mₑ along a, 29.3 along c and 80 along b, with a harmonic mean of 18.9. Their density-of-states mass, with all bands and valleys, is 16.1 mₑ. At the edge's own wavevector, the next band lies 0.03 eV higher. Among the states within 0.1 eV of the edge, that vertical distance falls to zero.", "The valence band comes within 0.02 eV of its top at a point near k = (0.29, 0, 0) too."], "on_the_method": {"known_error": "We have no test on bands as narrow as its electrons' and holes', whose masses depend strongly on the functional, and whose real carriers often hop as small polarons."}}, "run_times": {"this_property": ["r²SCAN single point with band energies, 6 runs (58 atoms, 16 k-points): from 13 s (bands at 1 k-point) to 5.8 min (bands at 320 k-points) on 16 vCPUs (AMD EPYC), summing to 15 min.", "BoltzTraP2, band interpolation and Boltzmann transport (58 atoms, 20 bands, 131 irreducible k-points): 5 s on 4 vCPUs (AMD EPYC).", "Together these used 4.0 vCPU-hours."]}}